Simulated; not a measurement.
{"formula": "BaAg(SeO3)2", "space_group": "C2/c", "property": "refractive index and optical absorption", "method": {"name": "r²SCAN by independent particles, moved to HSE06's gap, without excitons, local fields, phonons or spin–orbit coupling", "program": "dft", "known_error": "We have no test on magnets, and in our tests on 54 other crystals with direct gaps over 1.2 eV, it missed the refractive index measured below the gap by 3% on average."}, "notes": ["The onsets share the error of HSE06's gap. We have no test on such magnets, and in our tests on 44 magnetic insulators of 3d metals HSE06 missed the measured gap by 0.7 eV on average.", "Coordinates of k are in the reciprocal axes of the conventional cell.", "The remaining notes are on the crystal's structure and ground state.", "r²SCAN can choose the wrong magnetic order, or give one to a crystal that really has none."], "caution": "Some of these results are doubtful; see the notes after them.", "structure": {"cell": {"a": 9.138, "b": 10.945, "c": 6.589, "beta": 107.51}, "sites": [["Ag", "4e", 0, 0.0914, 0.25], ["Ba", "4e", 0, 0.6719, 0.25], ["Se", "8f", 0.1999, 0.3675, 0.3335], ["O", "8f", 0.102, 0.1043, 0.5852], ["O", "8f", 0.141, 0.4682, 0.1362], ["O", "8f", 0.1897, 0.2335, 0.1951]], "relaxed_in": "r²SCAN", "starting_structure": "a calculated one from the Alexandria database"}, "values": {"refractive_index_at_long_wavelengths": 2.26, "electronic_permittivity": 5.1, "refractive_index_at_589_nm": 2.06, "refractive_index_at_589_nm_by_polarisation": {"along b": 1.82, "at 23° from a": 2.1, "at 40° from c": 2.25}, "birefringence_at_long_wavelengths": 0.444, "birefringence_at_589_nm": 0.428, "abbe_number": null, "onset_of_direct_absorption_at_1_per_μm_eV": 1.49, "onset_above_band_gap_eV": 0.06, "onset_of_direct_absorption_at_10_per_μm_eV": 1.61, "direct_absorption_at_589_nm_per_μm": 6.5, "efficiency_of_an_ideal_solar_cell_0.5_μm_thick_by_direct_absorption_percent": 30.4}, "ground_state": {"method": "r²SCAN", "program": "dft", "energy_above_hull_meV_per_atom": 105, "magnetic_order": "antiferromagnetic"}, "notes_on_the_results": {"notes": ["Every transition is moved up by 0.95 eV, which makes the least direct gap 1.49 eV, as in HSE06. The band gap in HSE06 is 1.43 eV, and without phonons nothing is absorbed between the two.", "The transition across r²SCAN's least direct gap, at a point near k = (0.06, 1, −0.21), is weak: its Kane energy 2|p|²/m is 0.02 eV, as a mean over polarisations. No transition at that point up to 3.0 eV higher has a mean Kane energy of 1 eV.", "The polarisations' onsets lie close together: their spread, from where one reaches 1 per μm to where all do, is 0.05 eV.", "Up to 8 eV, the mean ε₂, smoothed by 0.1 eV, has peaks of 6.8 at 1.7 eV and 2.8 at 3.1 eV.", "Light of 589 nm lies above the direct gap, so the index there is the real part of a complex one, which we haven't tested and which can change fast with the wavelength. The mean index rises by 0.4043 from 656 to 486 nm, for an Abbe number of 2.6, which doesn't count, since the crystal absorbs at or near those wavelengths.", "Sunlight (AM1.5G) offers 31.8 mA/cm² above the band gap of 1.43 eV, of which a film 500 nm thick on a mirror, with no reflection at its front, absorbs 29.3 by direct transitions. With only the radiative loss of a perfect absorber with that gap, a film's efficiency would be 30.4%. That is as uncertain as the absorption near the edge.", "The shift exceeds the gap that it corrects, so the strength of the absorption near the edge is uncertain. Where that absorption is strong, the index is uncertain too, even at long wavelengths. In a magnet one shift for all transitions is crude, and those within an ion's own shell, which colour many such crystals, are missing. Local fields, which are strong in a molecule or a molecular ion, would lower the index most along its bonds, and can halve the birefringence.", "The remaining notes are on the crystal's structure and ground state.", "Without a U, the gap in r²SCAN of a compound with moments on an open d shell can be several times too narrow."]}, "run_times": {"this_property": ["HSE06 single point with band energies (20 atoms, 24 k-points, bands at 6 k-points, spin-polarised): 89 s on 16 vCPUs (Intel Xeon).", "r²SCAN single point with independent-particle optics (20 atoms, 144 k-points, 172 bands, k·p interpolation between the k-points, spin-polarised): 95 s on 16 vCPUs (AMD EPYC).", "r²SCAN single point with independent-particle optics (20 atoms, 144 k-points, 1 k-point for the optics, 37 empty bands, spin-polarised): 2.2 min on 16 vCPUs (Intel Xeon).", "Together these used 84 vCPU-minutes."]}}